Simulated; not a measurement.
{"formula": "Cs2CeI6", "space_group": "Fm-3m", "property": "spin–orbit splittings at the band edges", "method": {"name": "r²SCAN with spin–orbit coupling", "program": "dft", "known_error": "In our tests on 11 semiconductors with no atom heavier than tellurium, r²SCAN's split-off energies were typically 5% under the measured ones (in Carrier and Wei, arXiv:cond-mat/0403409), while its gaps are usually too narrow, and its spin splittings have had only one test against measurement (Sakano et al., arXiv:1205.3005)."}, "notes": ["The bands, and so the gap, were made self-consistent with spin–orbit coupling, with no atom moved.", "The crystal has an inversion, which with time reversal keeps every level twofold, so no band's spins are split.", "The remaining notes are on the crystal's structure and ground state.", "r²SCAN leaves the 4f electron of trivalent Ce at the Fermi level, which can make an insulator a metal. A partly filled 4f shell has several states in r²SCAN, and a calculation can end in one that is up to 0.1 eV per atom above the lowest.", "With spin–orbit coupling a gap in r²SCAN+rVV10 is usually too narrow, so it needn't be nearer the real one than the gap without."], "caution": "Some of these results are doubtful; see the notes after them.", "values": {"r²SCAN_gap_without_the_coupling_eV": 0.92, "r²SCAN_gap_with_the_coupling_eV": 0.75, "valence_top_at": "Γ", "conduction_bottom_at": "X", "valence_spin_splitting_meV": 0, "valence_spin_splitting_coefficient_α_eV_Å": 0, "conduction_spin_splitting_meV": 0, "conduction_spin_splitting_coefficient_α_eV_Å": 0}, "structure": {"cell": {"a": 11.815}, "sites": [["Cs", "8c", 0.25, 0.25, 0.25], ["Ce", "4a", 0, 0, 0], ["I", "24e", 0.2544, 0, 0]], "relaxed_in": "r²SCAN+rVV10", "starting_structure": "a calculated one, made by putting other elements into a structure from the Materials Project or the Crystallography Open Database and relaxing it with the learned potential PET-OMat"}, "ground_state": {"method": "r²SCAN+rVV10", "program": "dft", "energy_above_hull_meV_per_atom": 0, "magnetic_order": "none"}, "notes_on_the_results": {"notes": ["Without the coupling, the valence edge at Γ is a threefold level. With it, the second pair of levels there lies under 1 meV lower than the first, and the third 285 meV lower. The closest fit to one threefold level has a split-off energy of 285 meV. That doesn't count as a value, since without the coupling another level lies 355 meV lower, and the coupling here may be strong enough to mingle the two.", "Without the coupling, the conduction edge isn't a threefold level that lies clear of the other bands, so it gets no split-off energy.", "The remaining notes are on the crystal's structure and ground state.", "At its size, the gap in r²SCAN+rVV10 is typically 20 to 40% too narrow, by our tests, and can be under half the real one.", "Its Ce comes out tetravalent, with no moment, which is doubtful in a compound without N, O, F or Cl: in our tests Ce was trivalent in all 30 such compounds that had a gap and a measured structure, though most of their formulas ask for that. So the real crystal, if it exists, may have moments on Ce, and then a narrower gap or none, whatever the method's usual error."]}, "run_times": {"this_property": ["r²SCAN single point, 2 runs (9 atoms): 5 s (3×3×3 k-mesh) and 9 s (5×5×5 k-mesh) on 4 vCPUs.", "r²SCAN single point with band energies, 2 runs (9 atoms, 4×4×4 k-mesh): 7 s (bands at 2 k-points) and 14 s (bands at 32 k-points) on 4 vCPUs (AMD EPYC).", "r²SCAN+SOC single point with band energies (9 atoms, 4×4×4 k-mesh, with a search for the band edges over many further k-points): 14 s on 16 vCPUs (Intel Xeon).", "Together these used 6.1 vCPU-minutes."]}}